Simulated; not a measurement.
{"formula": "GeSi2O6", "space_group": "C2/c", "property": "point defect", "of": {"defect": "Si on Ge's site"}, "method": {"name": "DD-RSH-CAM supercell at one k-point, with the atoms held where r²SCAN left them after a search in PBEsol, and corrected for its size", "program": "VASP 6.6.1, with our DFT code for the band gap and the permittivities, and pydefect 0.10.1 for the correction"}, "notes": ["Charges from +2 to −2 were calculated, in a supercell of 72 atoms whose images lie 10.5 Å apart. There, at one mean-value k-point, away from Γ, VASP relaxed 13 defect structures with PBEsol, and then, with r²SCAN, the best at each charge that the defect held. A relaxation stops, often at its first step in the second functional, once it is predicted to gain under 4 meV more in the first or 8 meV in the second, and that gain is counted. One that runs out of steps may have up to 50 meV left. The size correction (after Kumagai and Oba) uses a static permittivity of 3.7 to 5.1 by axis.", "An electron that might trap itself beside it wasn't sought. Only the nearest neighbours are listed, so longer bonds may be left out.", "In our tests on nine oxides of Zn, Cd or main-group metals, DD-RSH-CAM's gap was always wider than the measured one, by 0.7 eV on average. So this gap may be too wide, and levels may lie nearer one edge or both than is given.", "The remaining notes are on the crystal's structure and ground state.", "The gap in r²SCAN is typically 20 to 30% too narrow, by our tests."], "caution": "Some of these results are doubtful; see the notes after them.", "values": {"host_band_gap_eV": 9.83, "stable_charges": null, "transition_levels": [{"charges": "+1/0", "above_valence_band_eV": null, "below_conduction_band_eV": null}]}, "structure": {"cell": {"a": 10.458, "b": 10.718, "c": 5.202, "beta": 120.38}, "sites": [["Ge", "4e", 0, 0.2088, 0.25], ["Si", "8f", 0.2117, 0.4201, 0.2928], ["O", "8f", 0.1145, 0.1161, 0.5543], ["O", "8f", 0.1092, 0.297, 0.1539], ["O", "8f", 0.1745, 0.4807, 0.5319]], "relaxed_in": "r²SCAN", "starting_structure": "a calculated one from the Alexandria database"}, "ground_state": {"method": "r²SCAN", "program": "our DFT code", "energy_above_hull_meV_per_atom": 42, "magnetic_order": "none"}, "notes_on_the_results": {"notes": ["VASP then ran DD-RSH-CAM on two of the defect's structures and on the perfect cell, with the atoms held. Those are the states that were stable in r²SCAN or might become so, and the hybrid hasn't tested any other charge. The valence-band top is the perfect cell's highest level, moved by r²SCAN's step from its k-point to the true top, and the gap of 9.8 eV is DD-RSH-CAM's by our DFT code. DD-RSH-CAM's share of exact exchange falls from 100% at short range to 42% at long range, which is the inverse of the crystal's electronic permittivity, and is half way between at 0.4 Å.", "The study in r²SCAN has these doubts. A hole traps itself beside it by 0.73 eV, and in the perfect crystal by 0.71 eV, so the defect hardly binds it, and the energy and levels at a charge of +1 aren't counted. The hybrid ran only on its structures, so a level beside a charge of +1 isn't settled here either.", "As the Fermi level rises through the gap, the defect's charge seems to go from +1 to 0. (+1/0) isn't settled, and came out 1.47 eV above the valence-band top and 8.36 eV below the conduction-band bottom. No negative state was found to be stable in the gap.", "Counting from the valence-band top, the study from r²SCAN's energies, in HSE06's gap of 6.6 eV, has (+1/0) at 0.73 eV. That puts (+1/0) 5.90 eV below HSE06's conduction-band bottom. That study's energy at a charge of +1 isn't plain r²SCAN's, whose self-interaction tends to spread a carrier. The trapped hole's energy is taken from its orbital, as calculated in the same structure without that carrier. Not all of that study's levels are settled.", "At a charge of 0, it has 4 O at 1.62 Å, where Ge had 4 O at 1.74 Å. At a charge of +1, with one unpaired electron and 73% of the atoms' spin on one O, it has 4 O at 1.59 to 1.69 Å, where Ge had 4 O at 1.74 Å.", "At a charge of +1, DD-RSH-CAM leaves a force of 2.1 eV/Å, net of any in the perfect cell, on an atom, so that state might gain up to some tenths of an eV by relaxing. With self-interaction taken out, the study in r²SCAN traps a hole 0.73 eV from the valence-band top, at a charge of +1. Methods can differ by half an eV or more on such a carrier, even on one structure.", "The remaining notes are on the crystal's structure and ground state.", "The crystal's relaxation moved far from the starting structure."], "on_the_method": {"known_error": "This sort of defect wasn't checked systematically, but donors' levels deeper than 0.1 eV were 0.4 eV from measured ones on average, and anion vacancies' 0.2 eV."}}, "run_times": {"this_property": ["Our DFT code, r²SCAN DFPT permittivity and Born charges with their ground state (18 atoms, 45 k-points, further k-points of its own for the field's response): 19 s on 16 vCPUs (AMD EPYC).", "Our DFT code, RPA@r²SCAN dielectric matrix at one q-point with its ground state (18 atoms, 3 k-points, 1,049 empty bands, 150 eV screening cutoff): 31 s on 16 vCPUs (Intel Xeon).", "Our DFT code, DD-RSH-CAM single point (18 atoms, 24 k-points): 40 s on 16 vCPUs (Intel Xeon).", "Our DFT code, r²SCAN single point (18 atoms, 45 k-points): 8 s on 4 vCPUs (Intel Xeon 6975P-C).", "Our DFT code, HSE06 single point (18 atoms, 24 k-points): 36 s on 16 vCPUs (AMD EPYC).", "Our DFT code, r²SCAN single point with band energies (18 atoms, 90 k-points, bands at 4 k-points): 16 s on 4 vCPUs (AMD EPYC).", "Our DFT code, r²SCAN DFPT Γ-point phonons, permittivity and Born charges with their ground state (18 atoms, 45 k-points, further k-points of its own for the field's response): 29 s on 16 vCPUs (AMD EPYC).", "pydefect, finite-size charge corrections, 18 runs: 2 to 5 s each on 4 vCPUs (Intel Xeon), summing to 45 s.", "Its runs, timed or not, include those on the perfect crystal, and the semilocal search for the defect's structures."]}}